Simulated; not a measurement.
{"formula": "Mg7Zn2Al2", "space_group": "C2/m", "property": "relaxed structure and formation energy", "method": {"name": "r²SCAN", "program": "dft", "known_error": "On alloys and other crystals with few anions or none in our tests, it missed measured formation enthalpies by 0.05 eV per atom and volumes by 1.5% on average. Its competing phases and elements may have used any of our builds. Put on one zero, their energies agreed within 0.13 meV per atom in nine of ten, but about one magnetic run in fifty ended in another state."}, "notes": ["A learned potential took the relaxation's first steps, and DFT finished it. No distortion of lower symmetry was looked for, except any that an order of spins or orbitals brings, so the crystal may be unstable against one.", "The hull is built from a list of measured and predicted phases of these elements, in the same method. Most of those were relaxed by a learned potential and then loosely by DFT, which in a few left the potential's cell as it was.", "The states at the Fermi level are averaged over about 0.1 eV.", "A label such as Mg1 counts that element's sites, in the structure's order.", "The formation energy is relative to hcp Mg, hcp Zn and fcc Al.", "Our list of phases has no other structure of this formula, so none was compared."], "values": {"formation_energy_eV_per_atom": -0.003, "energy_above_hull_meV_per_atom": 53, "cohesive_energy_eV_per_atom": 2.01, "band_gap_eV": 0.0, "states_at_fermi_level_per_eV_per_atom": 0.34, "unenhanced_sommerfeld_coefficient_mJ_per_K2_per_mol_of_atoms": 0.8, "density_g_per_cm3": 2.73, "volume_Å3_per_atom": 19.65, "magnetic_order": "none", "dimensions_of_bonding": 3, "is_polar": false, "nearest_neighbours_Å": {"Zn–Al": 2.7, "Mg–Zn": 2.74}, "neighbours": {"Mg1": "2 Zn at 2.74 Å and 10 Mg (2 at 2.95, 4 at 3.12 and 4 at 3.25 Å) [icosahedron]", "Mg2": "1 Zn at 2.80 Å, 8 Mg at 2.80 to 3.55 Å and 4 Al (2 at 2.90 and 2 at 3.00 Å)", "Mg3": "3 Zn (1 at 2.85, 1 at 2.91 and 1 at 3.00 Å), 2 Al at 2.91 and 3.17 Å and 8 Mg at 3.07 to 3.55 Å", "Zn": "2 Al at 2.70 Å and 8 Mg at 2.74 to 3.00 Å", "Al": "2 Zn at 2.70 Å, 8 Mg at 2.90 to 3.17 Å and 1 Al at 2.99 Å"}, "shortest_distances_of_other_pairs_Å": {"Zn–Zn": 3.64}, "lowest_mixture_of_other_formulas": [{"formula": "Mg3Zn2Al", "space_group": "Fd-3m", "share_of_atoms": 0.545, "formation_energy_eV_per_atom": -0.094, "structure_is_by_analogy": true}, {"formula": "Mg3Al2", "space_group": "P4_132", "share_of_atoms": 0.227, "formation_energy_eV_per_atom": -0.018, "structure_is_from": "OQMD"}, {"formula": "Mg", "share_of_atoms": 0.227}], "energy_above_that_mixture_meV_per_atom": 53}, "structure": {"cell": {"a": 7.378, "b": 8.287, "c": 7.412, "beta": 107.46}, "sites": [["Mg", "2a", 0, 0, 0], ["Mg", "4i", 0.1476, 0, 0.4173], ["Mg", "8j", 0.2068, 0.3148, 0.1811], ["Zn", "4i", 0.382, 0, 0.1829], ["Al", "4h", 0, 0.3197, 0.5]], "relaxed_in": "r²SCAN", "before_relaxation": {"source": "a calculated one from the Alexandria database", "space_group": "C2/m", "cell": {"a": 7.464, "b": 8.322, "c": 7.4, "beta": 105.08}, "sites": [["Mg", "2a", 0, 0, 0], ["Mg", "4i", 0.1487, 0, 0.4155], ["Mg", "8j", 0.2112, 0.3137, 0.1873], ["Zn", "4i", 0.3812, 0, 0.171], ["Al", "4h", 0, 0.3261, 0.5]]}}, "notes_on_the_results": {"notes": ["No moments survive from a start with parallel spins."]}, "run_times": {"relaxation_and_ground_state": ["The learned potential PET-MAD, first guess at the structure, which DFT may not use (11 atoms): 15 s on 4 vCPUs (AMD EPYC).", "r²SCAN single point, 2 runs (11 atoms): 9 s (144 k-points, light settings) and 15 s (45 k-points, spin-polarised) on 4 vCPUs (AMD EPYC).", "r²SCAN single point, 2 runs (11 atoms): 9 s (384 k-points) and 9 s (144 k-points, spin-polarised, light settings) on 16 vCPUs (AMD EPYC).", "r²SCAN relaxation, 2 runs (11 atoms): 15 s (180 k-points, 7 steps) and 16 s (384 k-points, 5 steps) on 16 vCPUs (AMD EPYC).", "r²SCAN single point with band energies (11 atoms, 245 k-points, bands at 294 k-points): 7 s on 16 vCPUs (AMD EPYC).", "Together these used 18 vCPU-minutes."]}}